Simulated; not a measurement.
{"formula": "Sr3CoON2", "space_group": "P4/mmm", "property": "magnetic ordering temperature, exchange couplings and magnons", "method": {"name": "r²SCAN fit to collinear orders' energies, with a classical Monte Carlo", "program": "The DFT code and UppASD 6.0.2", "known_error": "On insulators in our tests, it came within a quarter of the measured ordering temperature for 8 of 17, and was mostly too high."}, "notes": ["The couplings are from the energies of collinear orders, with the relaxed crystal held. 14 runs were made, in cells of up to 28 atoms. The k-meshes have 54 to 72 points.", "The magnons are from linear spin-wave theory without anisotropy.", "The Curie–Weiss temperature is much rougher than an ordering temperature, and can have the wrong sign where couplings compete.", "A coupling's neighbours are the number of such pairs that an atom of its first site has, on average.", "With the same couplings, quantum spins S would have mean-field and Curie–Weiss temperatures (S + 1)/S times as large as these classical ones.", "The remaining notes are on the crystal's structure and ground state.", "r²SCAN can choose the wrong magnetic order, or give one to a crystal that really has none."], "caution": "The crystal's structure or ground state is in some doubt; see the notes after the results.", "values": {"neel_temperature_K": 48, "mean_field_temperature_K": 78, "curie_weiss_temperature_K": -15, "model_keeps_the_order": true, "magnon_bandwidth_meV": 19, "fastest_magnon_speed_km_per_s": 6.9, "slowest_magnon_speed_km_per_s": 3.9, "mean_spins_with_what_they_induce_μB": {"Co": 3.0}, "chief_couplings": [{"pair": "Co–Co", "distance_Å": 3.78, "neighbours": 4, "spins": "half opposed", "J_meV": 3.77}, {"pair": "Co–Co", "distance_Å": 5.34, "neighbours": 4, "spins": "opposed", "J_meV": -4.5}, {"pair": "Co–Co", "distance_Å": 7.56, "neighbours": 4, "spins": "parallel", "J_meV": 0.17}, {"pair": "Co–Co", "distance_Å": 8.89, "neighbours": 2, "spins": "opposed", "J_meV": -0.79}]}, "structure": {"cell": {"a": 3.778, "c": 8.893}, "sites": [["Sr", "1a", 0, 0, 0], ["Sr", "2h", 0.5, 0.5, 0.2824], ["Co", "1b", 0, 0, 0.5], ["O", "1c", 0.5, 0.5, 0], ["N", "2g", 0, 0, 0.3006]], "relaxed_in": "r²SCAN", "starting_structure": "a calculated one, made by putting other elements into a structure from the Materials Project or the Crystallography Open Database and relaxing it with the learned potential PET-OMat"}, "ground_state": {"method": "r²SCAN", "program": "dft", "energy_above_hull_meV_per_atom": 8, "magnetic_order": "antiferromagnetic"}, "notes_on_the_results": {"notes": ["They are fitted to E = −Σ J e·e over pairs of unit vectors, so a positive J favours parallel spins. There are 4 couplings, out to 8.9 Å, which take in those of longer bonds. The fit misses the energies by 0.12 meV per spin, where those energies span 27 meV per spin.", "All of one atom's couplings add up to: Co +20.3 meV. In such a sum each counts as positive where it favours this order. In the model, parallel spins lie 12 meV per spin above this order, with the structure held.", "In the model this order is stable against every small turn, so no spiral, canting or other order lies lower.", "The remaining notes are on the crystal's structure and ground state.", "Without a U, the gap in r²SCAN of a compound with moments on an open d shell can be several times too narrow."]}, "run_times": {"this_property": ["r²SCAN single point, 10 runs (14 atoms, 72 k-points, spin-polarised): 14 to 29 s each on 4 vCPUs, summing to 3.5 min.", "r²SCAN single point, 4 runs (28 atoms, 54 k-points, spin-polarised): 12 to 34 s each on 16 vCPUs (AMD EPYC), summing to 82 s.", "UppASD, classical Heisenberg Monte Carlo temperature scan with the model's ground state and spin waves (2 spins and 14 couplings per cell, supercells of some thousands of spins): 36 s on 16 vCPUs (AMD EPYC).", "Together these used 46 vCPU-minutes."]}}